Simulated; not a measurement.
{"formula": "Al2O3", "space_group": "R-3c", "property": "the elastic constants, and the bulk, shear and Young's moduli", "method": {"name": "small strains, starting from the crystal as relaxed in vdW-DF-cx", "program": "VASP 6.6.1", "run_in": "vdW-DF-cx", "as_run": ["VASP strained the relaxed crystal, in vdW-DF-cx."], "in_general": "The cell is strained slightly along each independent direction, its atoms are relaxed, and the elastic constants are read from the stresses, in the ground state's own method and magnetic order. The moduli are Hill's means for a dense polycrystal at 0 K. They say how a perfect crystal gives at first, and nothing of when it yields or breaks. Our DFT code, VASP or ABINIT gives the forces and stresses, and our own scripts fit the constants to them. Outside our DFT code they also relax the atoms, and they correct VASP's stress for its cutoff."}, "notes": ["VASP strained the relaxed crystal, in vdW-DF-cx."], "values": {"bulk_modulus_in_GPa": 241, "shear_modulus_in_GPa": 154, "Young's_modulus_in_GPa": 382}, "structure": {"cell": {"a": 4.786, "c": 13.041}, "sites": [["Al", "12c", 0, 0, 0.1478], ["O", "18e", 0.306, 0, 0.25]], "relaxed_in": "vdW-DF-cx", "starting_structure": "a measured one from the Crystallography Open Database"}, "notes_on_the_results": {"notes": ["Elastic constants in GPa (atoms relaxed under strains of about 1%, x along a and y in the plane of a and b): C₁₁ = 467, C₁₂ = 154, C₁₃ = 116, C₃₃ = 465, C₄₄ = 143, C₁₄ = 18.8.", "A polycrystal, by Hill's mean: bulk modulus 241 GPa, shear modulus 154 GPa, Young's modulus 382 GPa, Poisson's ratio 0.24."]}, "run_times": {"this_calculation": ["The learned potential PET-OMat, finite-difference Hessian to precondition DFT's relaxation, 4 runs (10 atoms): 9 to 10 s each on 4 vCPUs (AMD EPYC), summing to 38 s.", "VASP, vdW-DF-cx relaxation in a fixed cell for the elastic constants, 4 runs (10 atoms, 6×6×6 k-mesh): from 91 s to 2.0 min (both of those: 2 steps) on 16 vCPUs, summing to 6.8 min.", "Together these used 1.9 vCPU-hours."]}}